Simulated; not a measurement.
{"series": "Fe in the voids of amorphous compounds that are half Ta", "what_changes": "the other half", "about": "These values are gathered from the members' own records, and the series may have further members that aren't given here. A pair of members is compared in the methods that have both. The methods disagree on it if two put it in opposite orders, each by more than any stated margin, and it's otherwise too close to tell if one is within that margin. Signs are counted likewise. A percentage is null where the mean size is within the margin. Agreement between methods doesn't show that they're right.", "quantities": [{"quantity": "the mean solution energy of an extra atom that was put into a void, against its element, in eV", "methods_and_checks": ["Plane-wave PAW DFT, on paths that a learned potential proposed, in cells of 100 to 120 atoms that learned potentials quenched. The other methods are single points on them, and PBEsol's and RPBE's are scaled to their own volumes. This missed its check. It rests on three loose measurements of Cu's activation energy, with a mark of 25% on average. The last probably includes the energy of solution, and our mean top over the element is 58% under it. We found no value that we could use for amorphous Ta–N, Ta–Si–N, Ti–Si–N, W–N or a carbide. In 32 scored cases in metallic glasses the same barrier was on average 53% off, and too low in all. So these single hops' barriers and rates shouldn't be taken for those of long-range diffusion. No solution energy was checked. Sites differ, so in nitrides and carbides a case's mean solution energy has a standard error of about 0.24 eV (34% of its typical size), and its mean barrier one of 0.23 eV (18%). In other hosts those are 0.16 eV (26%) and 0.18 eV (16%)."]}, {"quantity": "the mean barrier of the lowest single hop that was found from where it came to rest, in eV", "methods_and_checks": ["Plane-wave PAW DFT, on paths that a learned potential proposed, in cells of 100 to 120 atoms that learned potentials quenched. The other methods are single points on them, and PBEsol's and RPBE's are scaled to their own volumes. This missed its check. It rests on three loose measurements of Cu's activation energy, with a mark of 25% on average. The last probably includes the energy of solution, and our mean top over the element is 58% under it. We found no value that we could use for amorphous Ta–N, Ta–Si–N, Ti–Si–N, W–N or a carbide. In 32 scored cases in metallic glasses the same barrier was on average 53% off, and too low in all. So these single hops' barriers and rates shouldn't be taken for those of long-range diffusion. No solution energy was checked. Sites differ, so in nitrides and carbides a case's mean solution energy has a standard error of about 0.24 eV (34% of its typical size), and its mean barrier one of 0.23 eV (18%). In other hosts those are 0.16 eV (26%) and 0.18 eV (16%)."], "members": [{"member": "amorphous TaC"}, {"member": "amorphous Ta₅₀C₂₅N₂₅"}, {"member": "amorphous TaN"}, {"member": "amorphous Ta₅₀N₃₂O₁₈"}]}, {"quantity": "the mean energy at that hop's top, against the guest's element, in eV", "methods_and_checks": ["Plane-wave PAW DFT, on paths that a learned potential proposed, in cells of 100 to 120 atoms that learned potentials quenched. The other methods are single points on them, and PBEsol's and RPBE's are scaled to their own volumes. This missed its check. It rests on three loose measurements of Cu's activation energy, with a mark of 25% on average. The last probably includes the energy of solution, and our mean top over the element is 58% under it. We found no value that we could use for amorphous Ta–N, Ta–Si–N, Ti–Si–N, W–N or a carbide. In 32 scored cases in metallic glasses the same barrier was on average 53% off, and too low in all. So these single hops' barriers and rates shouldn't be taken for those of long-range diffusion. No solution energy was checked. Sites differ, so in nitrides and carbides a case's mean solution energy has a standard error of about 0.24 eV (34% of its typical size), and its mean barrier one of 0.23 eV (18%). In other hosts those are 0.16 eV (26%) and 0.18 eV (16%)."], "members": [{"member": "amorphous TaC"}, {"member": "amorphous Ta₅₀C₂₅N₂₅"}, {"member": "amorphous TaN"}, {"member": "amorphous Ta₅₀N₃₂O₁₈"}]}]}